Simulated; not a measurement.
{"formula": "C5H9N2NaO6", "space_group": "P-1", "property": "lattice thermal conductivity", "of": {"temperature_K": 600}, "method": {"name": "the phonons' Boltzmann equation by relaxation times, with three-phonon and isotope scattering, and wave-like tunnelling between branches, on forces from r²SCAN+rVV10", "program": "The DFT code and phono3py 4.13, with our own scripts for the force constants", "known_error": "In our tests near 300 K, some in PBEsol, crystals that were too anharmonic for this method or had imaginary modes came out at 0.3 to 4 times the measured value."}, "notes": ["Hydrogen's zero-point motion is large, and its effect on the force constants is left out. An element's sites are numbered in the order in which the structure lists them.", "Wavevectors q are in the reciprocal axes of the conventional cell.", "The remaining notes are on the crystal's structure and ground state.", "The gap in r²SCAN+rVV10 is typically 20 to 30% too narrow, by our tests."], "caution": "Some of these results are doubtful; see the notes after them.", "structure": {"cell": {"a": 6.319, "b": 6.742, "c": 10.869, "alpha": 74.98, "beta": 77.78, "gamma": 77.07}, "sites": [["Na", "2i", 0.2432, 0.0985, 0.4498], ["C", "2i", 0.2557, 0.35, 0.9231], ["C", "2i", 0.3006, 0.7751, 0.0858], ["C", "2i", 0.3329, 0.2779, 0.038], ["C", "2i", 0.404, 0.3618, 0.803], ["C", "2i", 0.4385, 0.7835, 0.9669], ["O", "2i", 0.0325, 0.9239, 0.3659], ["O", "2i", 0.0913, 0.4006, 0.3214], ["O", "2i", 0.1402, 0.8794, 0.863], ["O", "2i", 0.3373, 0.4336, 0.6953], ["O", "2i", 0.4747, 0.7681, 0.5003], ["O", "2i", 0.4645, 0.8866, 0.747], ["N", "2i", 0.3444, 0.854, 0.8526], ["N", "2i", 0.374, 0.7069, 0.197], ["H", "2i", 0.0373, -0.0054, 0.7076], ["H", "2i", 0.0621, 0.5313, 0.6822], ["H", "2i", 0.0818, 0.4039, 0.9198], ["H", "2i", 0.1248, 0.8295, 0.089], ["H", "2i", 0.1539, 0.828, 0.3286], ["H", "2i", 0.1758, 0.5123, 0.2988], ["H", "2i", 0.2251, 0.2723, 0.1305], ["H", "2i", 0.4272, 0.6588, 0.5724], ["H", "2i", 0.466, 0.3017, 0.5717]], "relaxed_in": "r²SCAN+rVV10", "starting_structure": "a measured one from the Crystallography Open Database"}, "values": {"conductivity_W_per_m_K": null}, "ground_state": {"method": "r²SCAN+rVV10", "program": "dft", "energy_above_hull_meV_per_atom": 273, "magnetic_order": "none"}, "notes_on_the_results": {"notes": ["The conductivity isn't settled, since the fitted force constants give imaginary phonons, among them one of 14i cm⁻¹ at q = (1/2, 0, 0) (in the Brillouin zone of P-1), moving the atoms mostly along b, with 45% of its kinetic energy on O (19% on O3 and 10% on O2), 26% on C (13% on C2) and 15% on N (14% on N2), so the crystal may be unstable at 0 K in this method, though the error from the fit or the k-points can be as large in a soft mode.", "With the imaginary modes simply left out, phono3py gives 1.3 W/(m K) at 600 K, as a mean over directions, with principal values from 0.64 to 2.0. That is by relaxation times and tunnelling, and without four-phonon scattering. It may be far off, and counts as no value. In our test in DFT, five real crystals with modes of up to 110i cm⁻¹ came out at 0.3 to 1.9 times their measured conductivities.", "In its harmonic spectrum, by frozen waves, a mode at Γ or on the zone's boundary is too soft, beside the calculation's noise, to be sure of its frequency or that it's real.", "The remaining notes are on the crystal's structure and ground state.", "Its volume ends 6% smaller than in the measured structure from which it began. The calculation leaves out thermal and zero-point expansion."]}, "run_times": {"this_property": ["Drawing of randomly displaced supercells: 13 s on 4 vCPUs (AMD EPYC).", "r²SCAN+rVV10 single point, 146 runs: from 6 s (138 atoms, 4 k-points) to 53 s (230 atoms, 6 k-points) on 16 vCPUs, summing to 47 min.", "r²SCAN DFPT permittivity and Born charges with their ground state (46 atoms, 40 k-points, further k-points of its own for the field's response): 31 s on 16 vCPUs (Intel Xeon).", "phono3py, harmonic phonons, after a fit of force constants to given forces (46 atoms, 105 q-points): 69 min on 16 vCPUs (Intel Xeon).", "phono3py, phonon Boltzmann transport by relaxation times with three-phonon scattering, after a fit of force constants to given forces (46 atoms, 105 q-points): 99 min on 16 vCPUs (Intel Xeon).", "Together these used 57 vCPU-hours."]}}